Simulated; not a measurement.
{"formula": "La4IrGa3", "space_group": "Pmm2", "property": "plasma frequency and Fermi velocity", "method": {"name": "r²SCAN", "program": "The DFT code and BoltzTraP2 26.3.1", "known_error": "In our tests on 28 metals, its plasma frequencies missed the measured ones by 13% in the median and were mostly too high, most of all in the magnets Fe and FeSn, at 1.7 and 2.6 times the measured."}, "notes": ["BoltzTraP2 interpolated the bands from 424 irreducible k-points. The sums over the Fermi surface are at 300 K, without spin–orbit coupling. The plasma frequency is Drude's, unscreened. All electrons are taken to have one mean free path λ, which isn't calculated. Correlations that make electrons heavier are left out."], "values": {"plasma_frequency_eV": 2.45, "rms_fermi_velocity_1e5_m_per_s": 2.56, "resistivity_times_mean_free_path_1e-16_ohm_m2": 23.8, "lowest_plasma_frequency_eV": 1.89, "highest_plasma_frequency_eV": 2.71, "resistivity_times_mean_free_path_along_best_axis_1e-16_ohm_m2": 20.1, "resistivity_times_mean_free_path_along_worst_axis_1e-16_ohm_m2": 34.8}, "structure": {"cell": {"a": 4.343, "b": 4.503, "c": 10.975}, "sites": [["La", "1a", 0, 0, 0], ["La", "1b", 0, 0.5, 0.4714], ["La", "1c", 0.5, 0, 0.7018], ["La", "1d", 0.5, 0.5, 0.2045], ["Ir", "1a", 0, 0, 0.2685], ["Ga", "1b", 0, 0.5, 0.7746], ["Ga", "1c", 0.5, 0, 0.4044], ["Ga", "1d", 0.5, 0.5, 0.9139]], "relaxed_in": "r²SCAN", "starting_structure": "a calculated one from the Alexandria database"}, "ground_state": {"method": "r²SCAN", "program": "dft", "energy_above_hull_meV_per_atom": 37, "magnetic_order": "none"}, "notes_on_the_results": {"notes": ["The plasma frequency is 2.71 eV along b, 2.65 along a and 1.89 along c, with a root mean square of 2.45. On their own k-mesh, these sums have 0.94 states per eV and atom at the Fermi level.", "The resistivity times λ is 20.1 × 10⁻¹⁶ Ω m² along a, 21.0 along b and 34.8 along c, with a harmonic mean of 23.8."]}, "run_times": {"this_property": ["r²SCAN single point with band energies (8 atoms, 210 k-points, bands at 72 k-points): 41 s on 4 vCPUs (AMD EPYC).", "r²SCAN single point with band energies, 4 runs (8 atoms, 210 k-points): from 13 s (bands at 177 k-points) to 30 s (bands at 320 k-points) on 16 vCPUs (AMD EPYC), summing to 89 s.", "BoltzTraP2, band interpolation and Boltzmann transport, 3 runs (8 atoms, 8 bands): from 4 s (72 irreducible k-points) to 5 s (424 irreducible k-points) on 4 vCPUs (AMD EPYC), summing to 13 s.", "Together these used 27 vCPU-minutes."]}}